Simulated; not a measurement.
{"formula": "Cu2HfTe2S", "space_group": "C2/m", "property": "point defect", "of": {"defect": "Te on S's site"}, "method": {"name": "HSE06 supercell at one k-point, with the atoms held where r²SCAN left them after a search in PBEsol, and corrected for its size", "program": "VASP 6.6.1, with our DFT code for the band gap and the permittivities, and pydefect 0.10.1 for the correction", "known_error": "This sort of defect wasn't checked systematically, but donors' levels deeper than 0.1 eV were 0.3 eV from measured ones on average, and anion vacancies' 0.5 eV; those tests had no host whose gap r²SCAN closes."}, "notes": ["Charges from +2 to −2 were calculated, in a supercell of 48 atoms whose images lie 10.8 Å apart. There, at one mean-value k-point, away from Γ, VASP relaxed 15 defect structures with PBEsol, and then, with r²SCAN, the best at each charge that the defect held. A relaxation stops, often at its first step in the second functional, once it is predicted to gain under 4 meV more in the first or 8 meV in the second, and that gain is counted. One that runs out of steps may have up to 50 meV left. The size correction (after Kumagai and Oba) uses a static permittivity of 10 to 26 by axis, from our DFT code's perturbation theory with r²SCAN. That functional gives this crystal a direct gap of only 0.38 eV, so the permittivity is a rough one, from a coarse k-mesh that avoids the points of high symmetry.", "An electron that might trap itself beside it wasn't sought. Only the nearest neighbours are listed, so longer bonds may be left out.", "The remaining notes are on the crystal's structure and ground state.", "r²SCAN puts Cu's and Ag's filled d levels too high, so such a compound's gap is typically 0.6 to 1.1 eV too narrow, and can close."], "values": {"host_band_gap_eV": 0.4, "stable_charges": [0], "transition_levels": []}, "structure": {"cell": {"a": 20.422, "b": 3.977, "c": 7.238, "beta": 103.85}, "sites": [["Cu", "4i", 0.0536, 0, 0.1445], ["Cu", "4i", 0.2872, 0, 0.5806], ["Hf", "4i", 0.3565, 0, 0.9692], ["Te", "4i", 0.0689, 0, 0.7899], ["Te", "4i", 0.2511, 0, 0.2164], ["S", "4i", 0.403, 0, 0.6972]], "relaxed_in": "r²SCAN", "starting_structure": "a calculated one from the Open Quantum Materials Database"}, "ground_state": {"method": "r²SCAN", "program": "our DFT code", "energy_above_hull_meV_per_atom": 53, "magnetic_order": "none"}, "notes_on_the_results": {"notes": ["VASP then ran HSE06 on one of the defect's structures and on the perfect cell, with the atoms held. Those are the states that were stable in r²SCAN or might become so, and the hybrid hasn't tested any other charge. The valence-band top is the perfect cell's highest level, moved by r²SCAN's step from its k-point to the true top, and the gap of 0.4 eV is HSE06's by our DFT code. Spin–orbit coupling is left out, and may narrow that gap by up to a few tenths of an eV.", "The defect is neutral at every Fermi level, with no level found in the gap. No positive state was found to be stable in the gap. No negative state was found to be stable in the gap.", "Counting from the valence-band top, the study from r²SCAN's energies, in the same gap, has no level in the gap.", "At a charge of 0, it has 3 Cu at 2.56 to 2.59 Å and 1 Hf at 2.73 Å, where S had 3 Cu at 2.31 to 2.36 Å and 1 Hf at 2.38 Å, and lies 0.4 Å off the site."]}, "run_times": {"this_property": ["Our DFT code, r²SCAN single point, 2 runs (12 atoms): 11 s (36 k-points) and 32 s (150 k-points) on 4 vCPUs (Intel Xeon).", "Our DFT code, r²SCAN single point with band energies, 2 runs (12 atoms, 96 k-points): 9 s (bands at 31 k-points) and 17 s (bands at 138 k-points) on 16 vCPUs (Intel Xeon).", "Our DFT code, r²SCAN single point with band energies, 4 runs (12 atoms): from 24 s (96 k-points, bands at 13 k-points) to 30 s (96 k-points, bands at 26 k-points) on 4 vCPUs (Intel Xeon), summing to 1.8 min.", "Our DFT code, HSE06 single point with band energies, 3 runs (12 atoms, 80 k-points): from 5.5 min (bands at 2 k-points) to 8.9 min (bands at 10 k-points) on 16 vCPUs (Intel Xeon), summing to 21 min.", "Our DFT code, HSE06 single point (12 atoms, 80 k-points): 3.6 min on 16 vCPUs (Intel Xeon).", "Our DFT code, r²SCAN DFPT permittivity and Born charges with their ground state (12 atoms, 36 k-points): 6.4 min on 16 vCPUs (Intel Xeon).", "Our DFT code, r²SCAN DFPT Γ-point phonons with their ground state (12 atoms, 36 k-points): 25 min on 16 vCPUs (Intel Xeon).", "pydefect, finite-size charge corrections, 12 runs: 2 to 4 s each on 4 vCPUs (AMD EPYC), summing to 36 s.", "Its runs, timed or not, include those on the perfect crystal, and the semilocal search for the defect's structures."]}}